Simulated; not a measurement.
{"formula": "InGeS3", "space_group": "P-31m", "property": "electronic permittivity and Born charges", "method": {"name": "HSE06 perturbation theory, with the ions held, on the structure from r²SCAN+rVV10", "program": "dft", "known_error": "In our tests of HSE06 on 19 crystals without moments, the electronic permittivity was typically 2% from the measured one, and at worst 35% too low."}, "notes": ["The indices and the reflectance, at normal incidence, hold well below the gap and above the vibrations, and the polarisability is by Clausius and Mossotti's relation. A single permittivity is a mean over directions, and the single index and the reflectance follow from the mean electronic permittivity. The principal indices are listed lowest first, and the birefringence is their spread.", "Tensors have x along a and y in the plane of a and b, and a Born tensor is that of the atom at its site's listed position, with a row for each direction of the field.", "The structure's stability wasn't tested in HSE06.", "The remaining notes are on the crystal's structure and ground state.", "The gap in r²SCAN+rVV10 is typically 20 to 30% too narrow, by our tests."], "caution": "Some of these results are doubtful; see the notes after them.", "structure": {"cell": {"a": 6.298, "c": 6.548}, "sites": [["In", "2c", "1/3", "2/3", 0], ["Ge", "2e", 0, 0, 0.1782], ["S", "6k", 0.3433, 0, 0.2581]], "relaxed_in": "r²SCAN+rVV10", "starting_structure": "a calculated one from the Alexandria database"}, "values": {"electronic_permittivity": 6.26, "refractive_index": 2.5, "principal_refractive_indices": [2.151, 2.661, 2.661], "birefringence": 0.51, "reflectance_below_the_gap": 0.184, "electronic_polarisability_Å3_per_formula_unit": 17.1, "electronic_permittivity_tensor": [[7.08, 0, 0], [0, 7.08, 0], [0, 0, 4.63]], "born_charges_e": [{"site": "In", "mean": 3.37, "tensor": [[4.1, 0, 0], [0, 4.1, 0], [0, 0, 1.92]]}, {"site": "Ge", "mean": 2.09, "tensor": [[2.72, 0, 0], [0, 2.72, 0], [0, 0, 0.84]]}, {"site": "S", "mean": -1.82, "tensor": [[-2.66, 0, 0.4], [0, -1.89, 0], [0.13, 0, -0.92]]}]}, "ground_state": {"method": "r²SCAN+rVV10", "program": "dft", "energy_above_hull_meV_per_atom": 0, "magnetic_order": "none"}, "notes_on_the_results": {"notes": ["Where the gap without exact exchange is narrow or closed, as it is here, HSE06's electronic permittivity can be far off."]}, "run_times": {"this_property": ["HSE06 single point (10 atoms, 3×3×3 k-mesh): 15 s on 16 vCPUs (AMD EPYC).", "HSE06 DFPT permittivity and Born charges with their ground state (10 atoms, 3×3×3 k-mesh, 4×4×4 k-mesh for the field's response in a reduced basis, 2×2×2 k-mesh for the exact exchange in that response): 5.4 min on 32 vCPUs (AMD EPYC).", "Together these used 2.9 vCPU-hours."]}}